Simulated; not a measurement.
{"formula": "Ca3SiO", "space_group": "Imma", "property": "band gap under pressure", "method": {"name": "r²SCAN, from cells of slightly less and more volume with the shape and atoms relaxed, at 0 K", "program": "dft", "known_error": "In our tests of r²SCAN on nine mostly stiff crystals without moments, the gap's dE/d ln V was on average 1.0 eV from the measured one and its dE/dP 7 meV per GPa, though a soft crystal's error per GPa can be many times that."}, "notes": ["The remaining notes are on the crystal's structure and ground state.", "A measured crystal that otherwise matches it is reported with a distortion to a lower symmetry, which the calculated one lacks."], "caution": "Some of these results are doubtful; see the notes after them.", "values": {"gap_slope_with_pressure_meV_per_GPa": -34.5, "gap_slope_with_log_volume_eV": 2.24, "least_direct_gap_slope_with_log_volume_eV": 2.24, "hydrostatic_bulk_modulus_GPa": 64.8}, "structure": {"cell": {"a": 6.637, "b": 9.388, "c": 6.66}, "sites": [["Ca", "4e", 0, 0.25, 0.0368], ["Ca", "8g", 0.25, 0.5185, 0.25], ["Si", "4e", 0, 0.25, 0.5011], ["O", "4a", 0, 0, 0]], "relaxed_in": "r²SCAN", "starting_structure": "a calculated one from the Materials Project"}, "ground_state": {"method": "r²SCAN", "program": "dft", "energy_above_hull_meV_per_atom": 0, "band_gap_eV": 0.3, "magnetic_order": "none"}, "notes_on_the_results": {"notes": ["With 1% less and more volume (steps of 0.01 in ln V), and the shape and atoms relaxed, the pressure changes by +0.66 and −0.63 GPa, which is a bulk modulus of 64.8 GPa. Each 1% of volume changes a by 0.33%, b by 0.34% and c by 0.34%.", "The r²SCAN gap changes by −23 meV when squeezed and by +22 meV when stretched, so dE/d ln V is 2.24 eV and dE/dP is −34.5 meV per GPa.", "The gap stays direct, so the least direct gap has nearly the same slope.", "Its elastic constants didn't settle whether the structure is mechanically stable, and these results are for it with its symmetry kept.", "The remaining notes are on the crystal's structure and ground state.", "In r²SCAN, a gap as narrow as this crystal's is often half the real one, or less."]}, "run_times": {"this_property": ["r²SCAN relaxation in a fixed cell, 6 runs (10 atoms, 192 k-points): from 4 s (1 step) to 26 s (4 steps) on 16 vCPUs (AMD EPYC), summing to 74 s.", "r²SCAN single point with band energies, 3 runs (10 atoms, 5×5×5 k-mesh, bands at 43 k-points): 5 to 13 s each on 4 vCPUs, summing to 23 s.", "Together these used 21 vCPU-minutes."]}}